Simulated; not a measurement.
{"formula": "GdIr4B4", "space_group": "P4_2/n", "property": "relaxed structure and formation energy", "method": {"name": "r²SCAN", "program": "our DFT code", "known_error": "On alloys and other crystals with few anions or none in our tests, it missed measured formation enthalpies by 0.05 eV per atom and volumes by 1.5% on average. Its competing phases and elements may have used one too. Put on one zero, their energies agreed within 0.13 meV per atom in nine of ten, but about one magnetic run in fifty ended in another state."}, "notes": ["A learned potential took the relaxation's first steps, and DFT finished it. No distortion of lower symmetry was looked for, except any that an order of spins or orbitals brings, so the crystal may be unstable against one.", "The values with spin–orbit coupling rest on a further run, with no atom moved and the spins started along c. All the others leave it out. In our tests on six compounds, our DFT code and VASP differed by 0.01 eV per atom on average in the coupling's effect on the formation energy.", "The hull is built from a list of measured and predicted phases of these elements, in the same method. Most of those were relaxed by a learned potential and then loosely by DFT, which in a few left the potential's cell as it was.", "In our tests the cohesive energies of 22 transition metals missed by 0.4 eV per atom on average, and a compound carries its elements' errors in proportion.", "The states at the Fermi level are averaged over about 0.1 eV.", "The formation energy is relative to ferromagnetic hcp Gd, fcc Ir and α-rhombohedral B.", "r²SCAN can choose the wrong magnetic order in a metal."], "caution": "Some of these results are doubtful; see the notes after them.", "values": {"formation_energy_eV_per_atom": -0.618, "energy_above_hull_meV_per_atom": 0, "cohesive_energy_eV_per_atom": 6.98, "band_gap_eV": 0.0, "states_at_fermi_level_per_eV_per_atom": 0.23, "unenhanced_sommerfeld_coefficient_mJ_per_K2_per_mol_of_atoms": 0.53, "density_g_per_cm3": 13.99, "volume_Å3_per_atom": 12.78, "magnetic_order": "antiferromagnetic", "kind_of_order_is_decided_in_this_method": false, "net_moment_μB_per_formula_unit": 0.0, "formation_energy_with_spin_orbit_eV_per_atom": -0.602, "band_gap_with_spin_orbit_eV": 0.0, "states_at_fermi_level_with_spin_orbit_per_eV_per_atom": 0.23, "dimensions_of_bonding": 3, "is_polar": false, "nearest_neighbours_Å": {"B–B": 1.85, "Ir–B": 2.08, "Gd–B": 2.88}, "neighbours": {"Gd": "12 B (4 at 2.88, 4 at 3.14 and 4 at 3.43 Å) and 8 Ir (4 at 3.13 and 4 at 3.25 Å)", "Ir": "4 B at 2.08 to 2.17 Å, 6 Ir (1 at 2.77, 4 at 2.88 and 1 at 2.96 Å) and 2 Gd at 3.13 and 3.25 Å", "B": "1 B at 1.85 Å, 4 Ir at 2.08 to 2.17 Å and 3 Gd (1 at 2.88, 1 at 3.14 and 1 at 3.43 Å)"}, "shortest_distances_of_other_pairs_Å": {"Gd–Gd": 3.96}, "lowest_mixture_of_other_formulas": [{"formula": "Gd2Ir9B6", "space_group": "P6/mmm", "share_of_atoms": 0.766, "formation_energy_eV_per_atom": -0.646, "structure_is_by_analogy": true}, {"formula": "GdB6", "space_group": "Pm-3m", "share_of_atoms": 0.146, "formation_energy_eV_per_atom": -0.494, "structure_is_from": "the Materials Project"}, {"formula": "Ir4B5", "space_group": "P2_1/m", "share_of_atoms": 0.087, "formation_energy_eV_per_atom": -0.238, "structure_is_from": "our own calculations"}], "energy_above_that_mixture_meV_per_atom": -29}, "structure": {"origin_choice": 2, "cell": {"a": 7.621, "c": 3.961}, "sites": [["Gd", "2a", 0.25, 0.25, 0.25], ["Ir", "8g", 0.0898, 0.6407, 0.1391], ["B", "8g", 0.0276, 0.9073, 0.1406]], "relaxed_in": "r²SCAN", "before_relaxation": {"source": "a calculated one from the Materials Project", "space_group": "P4_2/n", "origin_choice": 2, "cell": {"a": 7.673, "c": 3.986}, "sites": [["Gd", "2a", 0.25, 0.25, 0.25], ["Ir", "8g", 0.09, 0.6411, 0.136], ["B", "8g", 0.0291, 0.9085, 0.1381]]}}, "notes_on_the_results": {"notes": ["Learned potentials relaxed some other structures of this formula and put them higher, and DFT didn't calculate them. The nearest is in space group P4_2/nmc, and is estimated to lie about 95 meV per atom higher.", "The relaxed crystal is itself among the listed phases, one from the Materials Project, and the Materials Project or the COD lists a sample in its space group.", "The magnetic order is undecided, since the lowest states are too close to rank with confidence.", "It has no gap, as the valence and conduction bands overlap, by at least 0.35 eV.", "With spin–orbit coupling it has no gap, as the valence and conduction bands overlap by at least 0.12 eV. Without it there is none, as they overlap by at least 0.35 eV. The two overlaps come from different k-points, so a change in them needn't all be the coupling's."]}, "run_times": {"relaxation_and_ground_state": ["Our DFT code, r²SCAN single point (18 atoms, 54 k-points, spin-polarised): 16 s on 4 vCPUs (AMD EPYC).", "Our DFT code, r²SCAN single point, 10 runs (spin-polarised): from 12 s (18 atoms, 192 k-points, light settings) to 51 s (18 atoms, 512 k-points) on 16 vCPUs (AMD EPYC), summing to 4.5 min.", "Our DFT code, r²SCAN relaxation (18 atoms, 160 k-points, spin-polarised, 7 steps): 23 s on 16 vCPUs (AMD EPYC).", "Our DFT code, r²SCAN single point with band energies, 3 runs (36 atoms, 256 k-points, spin-polarised): from 43 s (bands at 30 k-points) to 90 s (bands at 89 k-points) on 16 vCPUs (AMD EPYC), summing to 3.1 min.", "Our DFT code, r²SCAN single point with density of states (36 atoms, 45 k-points, 360-point k-mesh for the density of states, spin-polarised): 34 s on 16 vCPUs (AMD EPYC).", "Our DFT code, r²SCAN+SOC single point with density of states (36 atoms, 45 k-points, 360-point k-mesh for the density of states): 19 min on 16 vCPUs (AMD EPYC).", "Our DFT code, r²SCAN+SOC single point with band energies (36 atoms, 45 k-points, bands at 8 k-points): 6.0 min on 16 vCPUs (AMD EPYC).", "Together these used 9.0 vCPU-hours."]}}